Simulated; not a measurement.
{"formula": "MnSn2NbO8", "space_group": "Cmmm", "property": "surface energy and band edges", "of": {"face": "(1 1 1)", "terminations": ["half a plane of O, with Mn at 0.26 Å beneath it as cut", "half a plane of O, with O at 0.48 Å and Sn at 0.69 Å beneath it as cut"]}, "method": {"name": "r²SCAN+U (U = 1.7 eV on Mn) on a slab", "program": "dft"}, "notes": ["The cut leaves half of one plane on each side, and a face that ends in a whole plane can have very different values.", "The cut breaks 9.5 Sn–O (2.05 to 2.06 Å), 6.8 Mn–O (1.93 to 2.11 Å) and 1.4 Nb–O (1.98 Å) bonds per nm², for the two new faces together.", "The slab's two sides differ, so its energy and stress are their means, and any pair of numbers is in the order of the terminations.", "In the slab, the orbitals that have a U started from the crystal's own filling. The free atoms were slightly shaken. The outer ions' other fillings weren't searched, and one may lie lower.", "The slab is bare and stoichiometric. A learned potential (PET-OMat) chose its cut and starting positions, from which r²SCAN+U relaxed it, with its middle held.", "The values leave out spin–orbit coupling.", "The remaining notes are on the crystal's structure and ground state.", "In our tests on oxides, the gap in r²SCAN with a U missed measured ones by 0.5 eV on average, and was about as often too wide as too narrow.", "r²SCAN+U can choose the wrong magnetic order, or give one to a crystal that really has none."], "caution": "Some of these results are doubtful; see the notes after them.", "values": {"mean_surface_energy_J_per_m2": null, "ionisation_energy_eV": null, "electron_affinity_eV": null}, "structure": {"cell": {"a": 6.693, "b": 6.574, "c": 6.323}, "sites": [["Mn", "2a", 0, 0, 0], ["Sn", "4l", 0, 0.5, 0.2469], ["Nb", "2d", 0, 0, 0.5], ["O", "4i", 0, 0.2941, 0], ["O", "4j", 0, 0.3023, 0.5], ["O", "8o", 0.1936, 0, 0.2631]], "relaxed_in": "r²SCAN+U (U = 1.7 eV on Mn)", "starting_structure": "a calculated one from the Alexandria database", "slab": {"atoms": 96, "thickness_A": 15.1, "surface_cell": {"a": 7.87, "b": 9.38, "gamma": 89.4}}}, "ground_state": {"method": "r²SCAN+U", "program": "dft", "energy_above_hull_meV_per_atom": 48, "magnetic_order": "antiferromagnetic"}, "notes_on_the_results": {"notes": ["The slab, or the cell that it's set against, may not have kept the crystal's state of spins and orbitals. So its figures are unreliable, and none is given as a value."], "on_the_method": {"known_error": "None applies, since it gives no value."}}, "run_times": {"this_property": ["The learned potential PET-OMat, first guess at the structure, which DFT may not use (24 atoms): 10 s on 4 vCPUs (AMD EPYC).", "The learned potential PET-OMat, screening and relaxations of candidate slabs, 4 runs: from 1.9 min (at most 96 atoms, 1 face) to 6.6 min (at most 96 atoms, 8 faces) on 16 vCPUs (AMD EPYC), summing to 19 min.", "r²SCAN+U relaxation in a fixed cell, 8 runs (spin-polarised): from 3.0 min (48 atoms, 60 k-points, 9 steps) to 19 min (144 atoms, 9 k-points, cell with vacuum, 11 steps) on 16 vCPUs (AMD EPYC), summing to 58 min.", "r²SCAN+U single point, 16 runs (spin-polarised): from 23 s (24 atoms, 176 k-points) to 11 min (144 atoms, 12 k-points, cell with vacuum) on 16 vCPUs (AMD EPYC), summing to 61 min.", "r²SCAN+U single point (144 atoms, 42 k-points, spin-polarised, cell with vacuum): 24 min on 32 vCPUs (AMD EPYC).", "r²SCAN+U single point with band energies, 3 runs (spin-polarised): from 13 s (24 atoms, 90 k-points, bands at 1 k-point) to 15 min (144 atoms, 16 k-points, bands at 14 k-points, cell with vacuum) on 16 vCPUs (AMD EPYC), summing to 29 min.", "r²SCAN+U single point with band energies (24 atoms, 30 k-points, bands at 1 k-point, spin-polarised): 23 s on 4 vCPUs (AMD EPYC).", "HSE06 single point with band energies (24 atoms, 30 k-points, bands at 5 k-points, spin-polarised): 57 s on 16 vCPUs (AMD EPYC).", "HSE06 single point, unfinished, 2 runs (96 atoms, 4 k-points, spin-polarised, cell with vacuum): 7.5 to 15 h each on 32 vCPUs (AMD EPYC).", "Together these used 778 vCPU-hours.", "These runs were for 4 cuts of its faces together."]}}